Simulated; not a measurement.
{"material": "amorphous Ta₀.₈Hf₀.₂O₂.₄ on monolayer WSe₂", "family": "amorphous insulators on monolayer channels", "design": {"channel": "WSe2", "host": "Ta", "guest": "Hf", "share": 0.2, "nitrogen": 0}, "what": "one periodic stack of amorphous Ta₀.₈Hf₀.₂O₂.₄ and monolayer WSe₂, with two interfaces", "formula": "Hf7Ta28W12H8O88Se24", "method": "A stack is periodic, with one perfect trigonal prismatic sheet of 12 formula units between the two faces of a film of the insulator. The film was melted and quenched alone by the learned potential PET-MAD, with every mass set to 25 u, and four hydrogens on each face, which extra anions balance (two H₂O in an oxide). Restraints kept it within 21 Å, the anions apart, and each hydrogen on an anion near its face. That potential, with D3's dispersion, laid the sheet on the film and set the stack's height. Then r²SCAN+rVV10 relaxed its atoms for up to about eight steps at Γ, and r²SCAN at one other k-point lined up the sheet and the film's middle by the potentials at their atoms. The insulator's edges are medians over 6 cells of the glass alone, which PET-MAD quenched and r²SCAN relaxed. They are from PBE0 with 1/ε∞ of exact exchange, in one snapshot of PET-MAD's zero-point and 300 K vibrations. The sheet is cut from the 2H crystal, as r²SCAN+rVV10 relaxes that. Its edges are the free sheet's in HSE06, each moved as spin–orbit coupling moves r²SCAN's. The code is our DFT code, but for the crystal, the spin–orbit shifts and the glass's ε∞, which are VASP's.", "check_against_measurements": {"summary": "This method failed its check, against 20 barriers for holes by photoemission on MoS₂ and WS₂ of one or more layers. A change of insulator was 1.31 eV off (root mean square), where 0.5 was allowed and predicting no change gives 1.28. The values were 1.0 eV off, and the worst, one each of TiO₂ and ZnO, 2.5 eV. Three changes of channel on silica were 0.95 eV off, against 0.57. Six conduction edges by internal photoemission were from 0.4 eV too low to 1.4 eV too high. These figures are from before hydrogen was tethered to the anions in the melt. The channel's gap, which the barrier for electrons subtracts, is unchecked, as are the density, the permittivity and the bonds.", "properties": {}}, "caveats": ["The barriers rest on the dipoles of the film's faces, which the potential and the assumed amount of hydrogen set, and the standard errors leave that out. The potential feels no long-range field, and nothing keeps a film unpolarised. So a stack's barriers are for the film's middle, between faces whose own can differ by 2 eV. An insulator that is grown on a sheet may meet it quite differently, and its screening of the sheet's gap isn't included.", "A stack has a gap if r²SCAN gives it over 0.3 eV at its one k-point. The others are averaged in, and the mean is unsound if they are the majority.", "By our own rule, a cell is partly crystallised if its cations' strongest Bragg peak is over half a perfect crystal's. Glassy ones have 0.15 to 0.4 of it, and some lie between.", "The hybrid's gaps of these glasses can miss those of real films by about 2 eV either way. Silica's is 9.9 eV against a measured 8.9 (Afanas'ev and Stesmans, 2000).", "The quick quench leaves defects in some films, such as molecules of water, or silicon with under four anions."], "this_stack": {"electron_barrier_ev": 0.922, "hole_barrier_ev": 3.073, "r2scan_gap_at_one_k_point_ev": 2.282}, "mean_of_all_stacks": {"electron_barrier_ev": 0.631, "hole_barrier_ev": 3.361, "percent_with_a_gap": 100.0}, "partly_crystallised": false, "strongest_bragg_peak_of_the_cations": 0.284, "closest_pair_across_without_hydrogen": {"atoms": "Se–O", "angstrom": 3.09}, "hydrogens_on_no_anion": 0, "quench_ps": 13.8, "structure_from_learned_potential": {"lattice_angstrom": [[11.424, 0.0, 0.0], [-5.712, 9.894, 0.0], [0.0, 0.0, 26.992]], "sites_fractional": [["W", 0.1727, 0.689, 0.0553], ["Se", 0.8403, 0.3559, 0.9937], ["Se", 0.8394, 0.3549, 0.1174], ["W", 0.3405, 0.0241, 0.0549], ["Se", 0.0068, 0.689, 0.9938], ["Se", 0.0072, 0.6891, 0.1172], ["W", 0.1735, 0.1899, 0.0556], ["Se", 0.8402, 0.8557, 0.9937], ["Se", 0.8396, 0.8558, 0.1171], ["W", 0.3412, 0.5226, 0.0556], ["Se", 0.0066, 0.1889, 0.9939], ["Se", 0.0063, 0.1887, 0.1171], ["W", 0.5077, 0.8561, 0.0552], ["Se", 0.1734, 0.5212, 0.9944], ["Se", 0.173, 0.522, 0.1165], ["W", 0.5078, 0.3562, 0.0554], ["Se", 0.1724, 0.0233, 0.9944], ["Se", 0.1735, 0.0225, 0.1169], ["W", 0.6741, 0.689, 0.0554], ["Se", 0.3408, 0.3564, 0.994], ["Se", 0.341, 0.3563, 0.1171], ["W", 0.8397, 0.0223, 0.0554], ["Se", 0.5072, 0.6888, 0.9938], ["Se", 0.5077, 0.6898, 0.1166], ["W", 0.6737, 0.1892, 0.0553], ["Se", 0.3406, 0.8563, 0.994], ["Se", 0.3404, 0.8573, 0.1157], ["W", 0.8405, 0.5222, 0.0557], ["Se", 0.5076, 0.1901, 0.9935], ["Se", 0.5069, 0.189, 0.1168], ["W", 0.006, 0.8552, 0.0556], ["Se", 0.6748, 0.5225, 0.994], ["Se", 0.6738, 0.5226, 0.1172], ["W", 0.0052, 0.3545, 0.0557], ["Se", 0.6737, 0.0224, 0.9935], ["Se", 0.6728, 0.0221, 0.1169], ["O", 0.1256, 0.8852, 0.6291], ["Ta", 0.1651, 0.056, 0.8518], ["Ta", 0.3897, 0.7536, 0.2769], ["O", 0.5663, 0.8857, 0.7697], ["O", 0.1013, 0.4657, 0.7799], ["O", 0.0194, 0.9673, 0.5358], ["O", 0.9979, 0.0288, 0.874], ["O", 0.5532, 0.8348, 0.4416], ["O", 0.3449, 0.5209, 0.7334], ["O", 0.2677, 0.927, 0.7189], ["Ta", 0.1278, 0.6196, 0.467], ["O", 0.0162, 0.5993, 0.7213], ["Ta", 0.7922, 0.4884, 0.4858], ["O", 0.1317, 0.442, 0.3678], ["O", 0.331, 0.0575, 0.5355], ["Ta", 0.9844, 0.4047, 0.7242], ["Ta", 0.6893, 0.7075, 0.5633], ["O", 0.7233, 0.9517, 0.3504], ["O", 0.5211, 0.9101, 0.5402], ["Ta", 0.2914, 0.5642, 0.7922], ["Ta", 0.7063, 0.0434, 0.553], ["Ta", 0.4858, 0.5866, 0.6797], ["O", 0.8317, 0.6529, 0.3513], ["O", 0.0393, 0.4169, 0.6575], ["Ta", 0.5285, 0.0999, 0.3359], ["O", 0.8246, 0.3924, 0.5374], ["O", 0.1269, 0.6693, 0.4004], ["Ta", 0.7329, 0.9722, 0.2788], ["O", 0.2967, 0.0147, 0.8097], ["Ta", 0.4765, 0.3752, 0.4556], ["Ta", 0.6691, 0.7806, 0.7874], ["Hf", 0.4186, 0.3993, 0.8407], ["O", 0.201, 0.611, 0.2822], ["O", 0.8587, 0.7767, 0.6031], ["O", 0.2929, 0.222, 0.8766], ["O", 0.3977, 0.9091, 0.2956], ["O", 0.0469, 0.9275, 0.364], ["O", 0.7514, 0.0823, 0.4885], ["O", 0.0749, 0.5033, 0.5733], ["Ta", 0.1885, 0.1158, 0.5129], ["O", 0.4062, 0.6816, 0.6537], ["O", 0.3398, 0.0615, 0.3454], ["O", 0.9834, 0.8095, 0.7152], ["Ta", 0.739, 0.0121, 0.4191], ["O", 0.4065, 0.6831, 0.341], ["Ta", 0.5958, 0.9792, 0.827], ["O", 0.7847, 0.4008, 0.6396], ["Ta", 0.2329, 0.5629, 0.6178], ["Ta", 0.4755, 0.6675, 0.4018], ["O", 0.1087, 0.7622, 0.3134], ["O", 0.3502, 0.7186, 0.2067], ["O", 0.5043, 0.6265, 0.8109], ["O", 0.859, 0.1942, 0.5899], ["O", 0.8382, 0.9526, 0.7561], ["O", 0.401, 0.2349, 0.4154], ["O", 0.1647, 0.2093, 0.38], ["O", 0.7432, 0.9047, 0.5699], ["Hf", 0.9013, 0.6697, 0.7659], ["Hf", 0.7616, 0.4629, 0.3667], ["O", 0.501, 0.1818, 0.7188], ["O", 0.437, 0.9236, 0.8622], ["Ta", 0.8999, 0.3743, 0.596], ["Hf", 0.0796, 0.3002, 0.4217], ["O", 0.5874, 0.4734, 0.8768], ["Ta", 0.4948, 0.2005, 0.5511], ["O", 0.1851, 0.1458, 0.5908], ["O", 0.7921, 0.7276, 0.8082], ["O", 0.7345, 0.5108, 0.7413], ["O", 0.0767, 0.4386, 0.4696], ["Hf", 0.3174, 0.2738, 0.6401], ["Ta", 0.9999, 0.0711, 0.7287], ["Ta", 0.3328, 0.1182, 0.7481], ["O", 0.8472, 0.0908, 0.2275], ["O", 0.6606, 0.4899, 0.4319], ["O", 0.6109, 0.2892, 0.3375], ["O", 0.9706, 0.0276, 0.6599], ["O", 0.8013, 0.3201, 0.733], ["O", 0.5756, 0.8194, 0.2565], ["O", 0.3214, 0.6387, 0.4486], ["O", 0.4934, 0.4159, 0.6841], ["O", 0.9753, 0.6313, 0.49], ["O", 0.8343, 0.9221, 0.4262], ["O", 0.1269, 0.2185, 0.4817], ["Ta", 0.2095, 0.0752, 0.3862], ["O", 0.7009, 0.9043, 0.8486], ["O", 0.6271, 0.707, 0.7202], ["O", 0.5562, 0.6875, 0.5167], ["O", 0.5899, 0.0609, 0.392], ["O", 0.1737, 0.9209, 0.8882], ["O", 0.9135, 0.4668, 0.326], ["O", 0.0015, 0.233, 0.7308], ["O", 0.2983, 0.7305, 0.7966], ["Hf", 0.8373, 0.8281, 0.3588], ["O", 0.5816, 0.6105, 0.6157], ["O", 0.6108, 0.1419, 0.5735], ["O", 0.2859, 0.4286, 0.6375], ["O", 0.6881, 0.165, 0.8152], ["O", 0.3322, 0.6154, 0.5598], ["O", 0.1893, 0.0244, 0.4537], ["Ta", 0.0937, 0.5667, 0.34], ["O", 0.3985, 0.2845, 0.7833], ["O", 0.4787, 0.2704, 0.6118], ["O", 0.6376, 0.6963, 0.3799], ["Ta", 0.2328, 0.8198, 0.8432], ["O", 0.7336, 0.596, 0.5255], ["O", 0.8418, 0.8913, 0.2886], ["O", 0.8418, 0.4319, 0.4271], ["O", 0.653, 0.0877, 0.2908], ["Hf", 0.65, 0.3653, 0.6946], ["O", 0.3759, 0.2972, 0.5171], ["O", 0.2554, 0.7583, 0.5086], ["O", 0.4159, 0.4863, 0.4264], ["O", 0.2756, 0.4508, 0.8451], ["O", 0.1942, 0.6876, 0.8924], ["O", 0.12, 0.0696, 0.7817], ["O", 0.0627, 0.735, 0.8123], ["O", 0.1941, 0.6936, 0.6472], ["O", 0.5983, 0.3164, 0.4969], ["O", 0.2276, 0.153, 0.6986], ["Ta", 0.0113, 0.9454, 0.6058], ["Ta", 0.1295, 0.7865, 0.6858], ["Ta", 0.4205, 0.7456, 0.5072], ["O", 0.8896, 0.1846, 0.4059], ["H", 0.2571, 0.656, 0.199], ["H", 0.2005, 0.8361, 0.308], ["H", 0.9244, 0.0862, 0.2158], ["H", 0.0673, 0.8029, 0.334], ["H", 0.2536, 0.7004, 0.9197], ["H", 0.902, 0.9842, 0.8664], ["H", 0.6666, 0.5607, 0.8722], ["H", 0.7295, 0.2236, 0.7861]]}, "structure_after_r2scan": {"lattice_angstrom": [[11.424, 0.0, 0.0], [-5.712, 9.894, 0.0], [0.0, 0.0, 26.992]], "sites_fractional": [["W", 0.1704, 0.704, 0.048], ["Se", 0.8365, 0.3691, 0.9857], ["Se", 0.8363, 0.3678, 0.1098], ["W", 0.3372, 0.0361, 0.0477], ["Se", 0.0034, 0.7027, 0.9861], ["Se", 0.0038, 0.7022, 0.1104], ["W", 0.1697, 0.2029, 0.0478], ["Se", 0.8366, 0.8687, 0.9864], ["Se", 0.8361, 0.8693, 0.1102], ["W", 0.3386, 0.5364, 0.0475], ["Se", 0.0031, 0.2016, 0.9855], ["Se", 0.0032, 0.2022, 0.1098], ["W", 0.5031, 0.8684, 0.0478], ["Se", 0.1699, 0.5358, 0.9866], ["Se", 0.17, 0.535, 0.109], ["W", 0.5033, 0.3682, 0.0474], ["Se", 0.1686, 0.0349, 0.9871], ["Se", 0.1703, 0.0363, 0.1099], ["W", 0.6697, 0.7032, 0.0481], ["Se", 0.3368, 0.3686, 0.9854], ["Se", 0.3375, 0.3694, 0.1094], ["W", 0.837, 0.0359, 0.0478], ["Se", 0.5041, 0.703, 0.9854], ["Se", 0.5035, 0.7025, 0.1099], ["W", 0.6697, 0.2025, 0.0475], ["Se", 0.3373, 0.8695, 0.986], ["Se", 0.3375, 0.8708, 0.1096], ["W", 0.8383, 0.5357, 0.0482], ["Se", 0.5029, 0.2017, 0.9853], ["Se", 0.5037, 0.2026, 0.1096], ["W", 0.0025, 0.868, 0.0485], ["Se", 0.6721, 0.5371, 0.9869], ["Se", 0.6699, 0.5353, 0.1096], ["W", 0.0019, 0.3673, 0.0476], ["Se", 0.6698, 0.0353, 0.9857], ["Se", 0.6697, 0.0357, 0.1096], ["O", 0.13, 0.8899, 0.6279], ["Ta", 0.1229, 0.9838, 0.8495], ["Ta", 0.3892, 0.7551, 0.2761], ["O", 0.5981, 0.9434, 0.7695], ["O", 0.1093, 0.4734, 0.7848], ["O", 0.0218, 0.9692, 0.5368], ["O", 0.9559, 0.9452, 0.8724], ["O", 0.559, 0.8291, 0.4431], ["O", 0.3516, 0.5231, 0.7423], ["O", 0.2686, 0.9317, 0.7168], ["Ta", 0.1275, 0.6146, 0.4703], ["O", 0.024, 0.6086, 0.7247], ["Ta", 0.7929, 0.4822, 0.49], ["O", 0.1409, 0.4412, 0.3696], ["O", 0.3346, 0.0565, 0.5374], ["Ta", 0.9942, 0.4139, 0.7301], ["Ta", 0.688, 0.7008, 0.5675], ["O", 0.7474, 0.9614, 0.3521], ["O", 0.5233, 0.904, 0.5413], ["Ta", 0.3063, 0.5809, 0.8], ["Ta", 0.7071, 0.0376, 0.5555], ["Ta", 0.4775, 0.5825, 0.6848], ["O", 0.8349, 0.6464, 0.3572], ["O", 0.0431, 0.4232, 0.6612], ["Ta", 0.5348, 0.0928, 0.3383], ["O", 0.8226, 0.3885, 0.543], ["O", 0.1279, 0.6644, 0.4038], ["Ta", 0.7372, 0.9607, 0.2805], ["O", 0.3046, 0.0096, 0.8102], ["Ta", 0.4813, 0.3781, 0.4592], ["Ta", 0.6782, 0.8098, 0.7847], ["Hf", 0.368, 0.3349, 0.854], ["O", 0.2029, 0.6061, 0.2826], ["O", 0.8615, 0.7698, 0.6044], ["O", 0.2284, 0.1554, 0.8778], ["O", 0.3974, 0.911, 0.2951], ["O", 0.0512, 0.9248, 0.3661], ["O", 0.7547, 0.0761, 0.4914], ["O", 0.0741, 0.491, 0.574], ["Ta", 0.1953, 0.1168, 0.5158], ["O", 0.3958, 0.6758, 0.6593], ["O", 0.3466, 0.0572, 0.3515], ["O", 0.979, 0.8082, 0.7103], ["Ta", 0.7462, 0.0068, 0.4218], ["O", 0.3994, 0.6912, 0.3445], ["Ta", 0.6175, 0.0088, 0.831], ["O", 0.7846, 0.3917, 0.6446], ["Ta", 0.2286, 0.5587, 0.6205], ["Ta", 0.475, 0.6662, 0.4021], ["O", 0.115, 0.7606, 0.3173], ["O", 0.3499, 0.7321, 0.2064], ["O", 0.5027, 0.6953, 0.8124], ["O", 0.8604, 0.1883, 0.5928], ["O", 0.8436, 0.9664, 0.7523], ["O", 0.4032, 0.2362, 0.4199], ["O", 0.1704, 0.2063, 0.3818], ["O", 0.7446, 0.8987, 0.573], ["Hf", 0.9043, 0.6823, 0.7652], ["Hf", 0.7671, 0.4558, 0.3707], ["O", 0.5029, 0.1867, 0.7254], ["O", 0.445, 0.9245, 0.8607], ["Ta", 0.9012, 0.3673, 0.6005], ["Hf", 0.0899, 0.3008, 0.4238], ["O", 0.547, 0.4145, 0.8802], ["Ta", 0.4986, 0.1988, 0.5538], ["O", 0.1892, 0.1467, 0.5921], ["O", 0.7855, 0.7371, 0.8027], ["O", 0.7403, 0.5187, 0.7408], ["O", 0.0806, 0.4353, 0.4722], ["Hf", 0.3214, 0.2743, 0.6418], ["Ta", 0.011, 0.0807, 0.7271], ["Ta", 0.329, 0.1145, 0.7512], ["O", 0.8491, 0.0762, 0.2288], ["O", 0.6656, 0.4887, 0.435], ["O", 0.6181, 0.2821, 0.3405], ["O", 0.9746, 0.0336, 0.6589], ["O", 0.813, 0.3308, 0.7416], ["O", 0.574, 0.8088, 0.2607], ["O", 0.3235, 0.638, 0.451], ["O", 0.4927, 0.415, 0.6873], ["O", 0.9749, 0.6266, 0.4936], ["O", 0.833, 0.9087, 0.4299], ["O", 0.1403, 0.2242, 0.4843], ["Ta", 0.2136, 0.0714, 0.3895], ["O", 0.7219, 0.9302, 0.8483], ["O", 0.6193, 0.716, 0.7216], ["O", 0.5562, 0.6796, 0.5199], ["O", 0.5964, 0.0521, 0.3939], ["O", 0.1832, 0.8892, 0.8906], ["O", 0.9217, 0.465, 0.3304], ["O", 0.0177, 0.2441, 0.7321], ["O", 0.2931, 0.7418, 0.7829], ["Hf", 0.8401, 0.821, 0.3615], ["O", 0.5798, 0.6124, 0.6207], ["O", 0.6108, 0.1347, 0.5757], ["O", 0.2853, 0.4262, 0.6417], ["O", 0.7061, 0.1982, 0.8283], ["O", 0.3342, 0.6103, 0.5636], ["O", 0.1897, 0.0199, 0.4566], ["Ta", 0.103, 0.5669, 0.3421], ["O", 0.3781, 0.2744, 0.7878], ["O", 0.4834, 0.2682, 0.6151], ["O", 0.6335, 0.6945, 0.3763], ["Ta", 0.257, 0.8217, 0.8384], ["O", 0.7266, 0.5833, 0.53], ["O", 0.837, 0.8703, 0.2898], ["O", 0.8422, 0.4225, 0.4318], ["O", 0.6552, 0.0758, 0.2934], ["Hf", 0.6507, 0.3665, 0.6982], ["O", 0.3834, 0.2981, 0.5215], ["O", 0.2554, 0.7503, 0.5129], ["O", 0.4176, 0.485, 0.4283], ["O", 0.294, 0.4543, 0.8487], ["O", 0.2242, 0.6553, 0.8704], ["O", 0.1127, 0.0472, 0.7797], ["O", 0.0705, 0.7828, 0.8112], ["O", 0.188, 0.693, 0.6443], ["O", 0.6003, 0.3101, 0.4986], ["O", 0.2283, 0.1557, 0.6998], ["Ta", 0.0096, 0.9429, 0.6061], ["Ta", 0.1306, 0.7886, 0.6852], ["Ta", 0.4205, 0.7373, 0.5101], ["O", 0.8999, 0.1799, 0.4115], ["H", 0.2622, 0.6639, 0.1948], ["H", 0.205, 0.8346, 0.3089], ["H", 0.9276, 0.0752, 0.2165], ["H", 0.0764, 0.8029, 0.3388], ["H", 0.2096, 0.6165, 0.9034], ["H", 0.8676, 0.9385, 0.867], ["H", 0.6259, 0.4853, 0.8958], ["H", 0.7455, 0.2532, 0.7982]]}, "definitions": "The barrier for holes is the channel's valence edge less the insulator's, and that for electrons is the insulator's conduction edge less the channel's. By our own rule, the glass's valence edge passes over one filled level for every 20 anions, which in oxides usually puts it 0.2 to 0.7 eV under the highest, and with nitrogen can put it further. Its conduction edge passes over up to as many empty levels that are spread over fewer than ten atoms.", "run_times": ["r²SCAN and HSE06 on the channel in our DFT code, 2 runs (3 to 12 atoms): 24 to 45 s each on 16 vCPUs (AMD EPYC, Intel Xeon).", "melt, quench and vibrations of the glass with PET-MAD, 6 runs (102 atoms): 1,448 to 2,273 s each on 4 vCPUs (AMD EPYC).", "r²SCAN relaxation of the glass in our DFT code, 6 runs (102 atoms): 154 to 651 s each on 16 vCPUs (AMD EPYC, Intel Xeon).", "levels of the glass in our DFT code, once with HSE06 and twice with dielectric-dependent PBE0, 6 runs (102 atoms): 283 to 591 s each on 16 vCPUs (AMD EPYC, Intel Xeon).", "melt and quench of the film with PET-MAD, 16 runs (131 atoms): 1,069 to 2,166 s each on 4 vCPUs (AMD EPYC, Intel Xeon).", "relaxation of the sheet on the film with PET-MAD and D3, 16 runs (167 atoms): 312 to 773 s each on 4 vCPUs (AMD EPYC, Intel Xeon).", "r²SCAN+rVV10 relaxation of the stack in our DFT code, 16 runs (167 atoms): 87 to 355 s each on 16 vCPUs (AMD EPYC, Intel Xeon)."]}